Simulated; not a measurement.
{"material": "perovskite BaSnO₃, as a (111) film at +2% biaxial strain", "wanted": "its permittivity, soft modes and gap, as a capacitor's dielectric", "series": ["perovskite BaMO₃, as a (111) film at +2% biaxial strain: M changes", "perovskite BaSnO₃, as a (hkl) film at +2% biaxial strain: the film's plane changes", "perovskite BaSnO₃, as a (111) film under biaxial strain: the strain changes", "perovskite ASnO₃, as a (111) film at +2% biaxial strain: A changes"], "method": "Plane-wave PAW DFT in VASP 6.6.1 (a patched build, r10), at 0 K and without spin, in a neutral periodic cell, Ba₄Sn₄O₁₂. It has a cutoff of 600 eV, mostly the GW potentials, a correction for Pulay stress, and 16 k-points, moved a quarter of a step off Γ. The learned potential PET-MAD searched for distortions from 33 shaken starts, and PBEsol relaxed its lowest minimum. Each functional relaxed the atoms and the lattice itself, and went on downhill wherever a vibration at Γ was unstable, alone or with a strain, whose stiffness was taken from the learned potential. So only distortions with this cell's period were tried. The film is a bulk cell with no surfaces, which can stretch and shear out of its plane. Its strain is counted from the stress-free cell's lattice in the same functional, made cubic at its own volume, and is positive in tension. Force constants are by central differences: along all 57 directions in PBEsol, and along the soft and polar ones (10 in r²SCAN+rVV10 and 11 in the LDA) in the others, with PBEsol's between the rest. Optical permittivities and Born charges are by perturbation theory, which VASP doesn't have for meta-GGAs. So each permittivity that is labelled r²SCAN+rVV10 has that functional's structure and forces, but PBEsol's optical part and Born charges on that structure. For fields of 1 MV/cm, the atoms are relaxed at fixed strain under the field's forces on their zero-field Born charges, with the symmetry that the field leaves. Gaps are on a finer mesh through Γ. A hybrid's is for the r²SCAN+rVV10 structure, as PBEsol's gap there plus the hybrid's change from it on a coarse mesh. The dielectric-dependent hybrid is PBE0 with its share of exact exchange set to 1 over PBEsol's mean optical permittivity there.", "definitions": "Permittivities are relative and at fixed strain, for one domain with classical ions at 0 K, and have no part from moving walls, hopping defects or carriers. a, b and c are the conventional axes of the ideal perovskite structure, as this cell deforms them. Where it shears them, values along a, b and c are along the three perpendicular directions that lie nearest to them. A mean is a third of the trace. A numerical range is for every force constant being 0.1 eV/Å² stiffer or softer, and a permittivity is given as over a value where a direction that carries a dipole is too flat to resolve. The permittivity between two fields is the change in electric displacement over the change in field, each applied to the relaxed cell. An axis's soft mode is the lowest transverse vibration that gives at least a tenth of the ions' permittivity along it, or else the one that gives most. Where several give about a tenth, a slight change in the forces can change which that is. Even with no strain, a film's plane can split equal vibrations, and so their share. A negative frequency is an imaginary one. A polar distortion is one that allows a polarisation which the ions on their ideal sites wouldn't, and may be only a dopant's off-centring. Shifts are from the nearest ideal sites, less the anions' mean shift. Their polarisation has no part from the electrons, and includes that of the atoms that move around a dopant or vacancy, which isn't ferroelectricity. Space groups hold within 0.012 Å, and coordinations are Hoppe's effective ones. A cell's framework is the bonds of the cations on Sn's sites, up to 1.3 times each one's mean length. The cell counts as its phase while it keeps most of the ideal framework's bonds, gains few others, and keeps roughly its shape, so it may be tilted, distorted, or rebuilt around a dopant.", "known_errors": ["Against measurements, where the first method is judged by marks that were set beforehand. In these checks alone, a cell with any polar distortion counts as having a 1/ε of 0, since none of the measured crystals is ferroelectric.", "1/ε of zirconates, hafnates, scandates and like perovskites at room temperature, in r²SCAN+rVV10, PBEsol and the LDA: 22 values are off by a mean 10%, 13% and 11%, or with signs −2.5%, −8% and −2.3% (mark 20%). That passes.", "1/ε between undoped oxides or their axes, in r²SCAN+rVV10, PBEsol and the LDA: 20 changes are off by 23%, 24% and 26% of their mean size (mark 50%); the sign is right in 20, 20 and 20 of 20 (mark 80%). That passes. Scored again afterwards, with each polar cell's own permittivity: 20 changes are off by 24%, 26% and 26% of their mean size; the sign is right in 20, 19 and 20 of 20.", "Anatase's soft mode under strain, with no measurement on strained rutile, in r²SCAN+rVV10, PBEsol and the LDA: 3 changes are off by 113%, 121% and 62% of their mean size (mark 50%); the sign is right in 3, 3 and 3 of 3 (mark 100%). That misses.", "The permittivity in a field has no check against measurements for such oxides.", "Undoped oxides' soft modes at room temperature, in r²SCAN+rVV10, PBEsol and the LDA: 11 values are off by a mean 17%, 27% and 15%, or with signs −14%, −27% and −9% (mark 15%). That misses.", "Lattice constants from rutile to RuO₂, IrO₂ and SnO₂, in r²SCAN+rVV10, PBEsol and the LDA: 6 changes are off by 10%, 17% and 16% of their mean size (mark 20%); the sign is right in 6, 6 and 6 of 6 (mark 100%). That passes.", "Undoped oxides' lattice constants at room temperature, in r²SCAN+rVV10, PBEsol and the LDA: 12 values are off by a mean 0.2%, 0.3% and 1.2%, or with signs −0.2%, −0.3% and −1.2% (mark 0.5%). That passes.", "Undoped oxides' optical permittivity, which for the first method is PBEsol's on its structure, in r²SCAN+rVV10, PBEsol and the LDA: 7 values are off by a mean 15%, 16% and 15%, or with signs 15%, 16% and 15% (mark 10%). That misses.", "Undoped oxides' gaps, mostly optical ones, in HSE06, the dielectric-dependent hybrid, r²SCAN+rVV10, PBEsol and the LDA: 18 values are off by a mean 8%, 6%, 29%, 42% and 40%, or with signs −2.6%, 3.0%, −29%, −42% and −40% (mark 10%); 11 changes are off by 38%, 20%, 38%, 48% and 43% of their mean size (mark 50%); the sign is right in 10, 11, 10, 9 and 10 of 11 (mark 80%). That passes.", "A ferroelectric cell's permittivity is that of one frozen domain. So a dopant or strain that makes it more polar can lower it here, and yet raise it at room temperature, by bringing the Curie point nearer. No such permittivity has a check against measurements.", "A finer k-mesh moved a soft mode's force constant by up to 0.1 eV/Å² in rutile, anatase and SrTiO₃, which is about 3% of a permittivity of 100, and 30% of one of 1,000. Equivalent axes can differ by as much. Four cases were repeated whole on finer meshes, which moved their gaps by under 1%.", "In the first 63 repeats in Quantum ESPRESSO, with other potentials, PBEsol's 1/ε differed by a median 3%. Soft crystals differed more: KTaO₃'s permittivity was about 330 here and 2,500 there, and BaO's 109 and 75.", "The learned potential slightly favours polar forms. Of the first 135 cells that were searched again from another seed, two ended lower, by 1 and 4 meV per formula unit. "], "doubts": ["Some of these results are doubtful; see the notes after them."], "static_permittivity_normal_to_the_film": {"r²SCAN+rVV10": 18.7, "PBEsol": 22.1, "LDA": 20.5}, "static_permittivity_along_a_b_c": {"r²SCAN+rVV10": [20.6, 20.6, 20.6], "PBEsol": [22.7, 22.7, 22.7], "LDA": [21.3, 21.3, 21.3]}, "mean_static_permittivity": {"r²SCAN+rVV10": 20.6, "PBEsol": 22.7, "LDA": 21.3}, "principal_static_permittivities": {"r²SCAN+rVV10": [18.7, 21.5, 21.5], "PBEsol": [22.1, 22.9, 22.9], "LDA": [20.5, 21.7, 21.7]}, "optical_permittivity_along_a_b_c": {"PBEsol on the r²SCAN+rVV10 structure": [5.25, 5.25, 5.25], "PBEsol": [5.3, 5.3, 5.3], "LDA": [5.02, 5.02, 5.02]}, "normal to the film": {"static_permittivity's_numerical_range": {"r²SCAN+rVV10": [18.5, 19.0], "PBEsol": [21.7, 22.5], "LDA": [20.2, 20.9]}, "permittivity_between_fields_of_±1_MV_per_cm": {"r²SCAN+rVV10": 18.8, "PBEsol": 22.0, "LDA": 20.5}, "polarisation_gained_in_each_field_uC_per_cm2": {"r²SCAN+rVV10": [1.57, 1.57], "PBEsol": [1.86, 1.86], "LDA": [1.73, 1.73]}, "energy_stored_in_each_field_J_per_cm3": {"r²SCAN+rVV10": [0.79, 0.79], "PBEsol": [0.93, 0.93], "LDA": [0.86, 0.86]}}, "soft_mode_along_a_b_c_per_cm": {"r²SCAN+rVV10": [118, 118, 118], "PBEsol": [116, 116, 116], "LDA": [120, 120, 120]}, "its_share_of_the_ions'_permittivity": {"r²SCAN+rVV10": [0.3, 0.3, 0.3], "PBEsol": [0.26, 0.26, 0.26], "LDA": [0.26, 0.26, 0.26]}, "the_cell's_lowest_and_highest_optical_vibration_per_cm": {"PBEsol": [67, 691]}, "gap_eV": {"r²SCAN+rVV10": 1.2, "PBEsol": 0.85, "LDA": 1.06, "HSE06": 2.19, "dielectric-dependent hybrid": 2.36}, "dielectric-dependent_hybrid's_share_of_exact_exchange": 0.191, "space_group": {"r²SCAN+rVV10": "R-3m", "PBEsol": "R-3c", "LDA": "R-3c"}, "a_b_c_A": {"r²SCAN+rVV10": [4.161, 4.161, 4.161], "PBEsol": [4.16, 4.16, 4.16], "LDA": [4.122, 4.122, 4.122]}, "angles_deg": {"r²SCAN+rVV10": [91.2, 91.2, 91.2], "PBEsol": [91.2, 91.2, 91.2], "LDA": [91.3, 91.3, 91.3]}, "volume_per_formula_unit_A3": {"r²SCAN+rVV10": 71.99, "PBEsol": 71.93, "LDA": 69.97}, "mean_polar_shift_of_Sn_along_a_b_c_A": {"r²SCAN+rVV10": [0.0, 0.0, 0.0], "PBEsol": [0.0, 0.0, 0.0], "LDA": [0.0, 0.0, 0.0]}, "mean_angle_at_the_anions_that_join_octahedra_deg": {"r²SCAN+rVV10": 180.0, "PBEsol": 171.4, "LDA": 172.2}, "saddles_that_it_left": {"PBEsol": ["R-3m, with a vibration of 75i per cm, for a gain of 5.99 meV per formula unit"]}, "as_a_film": {"normal_along_a_b_c": [0.58, 0.58, 0.58], "mean_stress_in_the_plane_GPa": {"r²SCAN+rVV10": 6.3, "PBEsol": 5.4, "LDA": 5.9}, "energy_over_the_stress-free_cell_meV_per_formula_unit": {"r²SCAN+rVV10": 56.6, "PBEsol": 47.5, "LDA": 50.8}}, "what_explains_them_in_r²SCAN+rVV10": {"by_element": {"Ba": {"mean_bond_A": 2.94, "shortest_bond_A": 2.911, "coordination": 12.0, "largest_shift_A": 0.0, "mean_PBEsol_born_charge_along_a_b_c_e": [2.76, 2.76, 2.76]}, "Sn": {"mean_bond_A": 2.08, "shortest_bond_A": 2.08, "coordination": 6.0, "largest_shift_A": 0.0, "mean_PBEsol_born_charge_along_a_b_c_e": [4.48, 4.48, 4.48]}, "O": {"largest_shift_A": 0.0, "mean_PBEsol_born_charge_along_a_b_c_e": [-2.41, -2.41, -2.41]}}, "framework's_bonds": {"ideal": 24, "lost": 0, "new": 0}, "valence_edge": {"over_the_mean_potential_at_the_oxygen_cores_eV": 121.94, "elements'_shares": {"O": 1.0}}, "conduction_edge": {"over_the_mean_potential_at_the_oxygen_cores_eV": 123.15, "elements'_shares": {"Sn": 0.71, "O": 0.29}}}, "changes": {"from": "perovskite BaSnO₃, as a (111) film at 0% biaxial strain", "1000 over the static permittivity normal to the film": {"r²SCAN+rVV10": -1.1, "PBEsol": 0.1, "LDA": 0.5, "methods_agree_on_the_sign": "too close to tell"}, "1000 over the mean static permittivity": {"r²SCAN+rVV10": -6.0, "PBEsol": -2.7, "LDA": -2.1, "methods_agree_on_the_sign": "yes"}, "the permittivity between fields of ±1 MV/cm normal to the film": {"r²SCAN+rVV10": 0.4, "PBEsol": -0.2, "LDA": -0.3, "methods_agree_on_the_sign": "too close to tell"}, "the gap, in eV": {"r²SCAN+rVV10": -0.42, "PBEsol": -0.14, "LDA": -0.17, "HSE06": -0.44, "dielectric-dependent hybrid": -0.54, "methods_agree_on_the_sign": "yes"}}, "r²SCAN+rVV10_structure": {"cell_A": [[4.117, 4.117, -0.086], [4.203, -4.203, 0.0], [0.086, 0.086, -8.321]], "fractional_positions": {"Ba": "0.0000 0.0000 0.5000; 0.0000 0.0000 0.0000; 0.5000 0.5000 0.5000; 0.5000 0.5000 0.0000", "Sn": "0.0000 0.5000 0.7500; 0.0000 0.5000 0.2500; 0.5000 0.0000 0.7500; 0.5000 0.0000 0.2500", "O": "0.0000 0.5000 0.5000; 0.0000 0.5000 0.0000; 0.2500 0.2500 0.7500; 0.5000 0.0000 0.5000; 0.2500 0.2500 0.2500; 0.5000 0.0000 0.0000; 0.2500 0.7500 0.7500; 0.2500 0.7500 0.2500; 0.7500 0.2500 0.7500; 0.7500 0.7500 0.7500; 0.7500 0.2500 0.2500; 0.7500 0.7500 0.2500"}}, "notes_on_the_results": {"doubts": ["The functionals end in different space groups, which adds to their differences.", "In PBEsol the gap is under 1 eV, where a functional's error in it weighs heavily on the permittivity."]}, "run_times": ["a search with the learned potential PET-MAD, 2 runs (20 atoms): 73 to 91 s each on 16 vCPUs (AMD EPYC).", "PBEsol relaxation in VASP, 6 runs (20 atoms): 83 to 587 s each on 16 vCPUs (AMD EPYC).", "PBEsol forces on displaced atoms in VASP, 6 runs (20 atoms): 389 to 1,134 s each on 16 vCPUs (AMD EPYC, Intel Xeon).", "r²SCAN+rVV10 relaxation in VASP, 3 runs (20 atoms): 1,178 to 1,662 s each on 16 vCPUs (AMD EPYC, Intel Xeon).", "PBEsol permittivity and Born charges by perturbation theory in VASP, 3 runs (20 atoms): 783 to 1,086 s each on 16 vCPUs (AMD EPYC).", "r²SCAN+rVV10 forces on displaced atoms in VASP, 4 runs (20 atoms): 697 to 1,218 s each on 16 vCPUs (AMD EPYC, Intel Xeon).", "r²SCAN+rVV10 relaxation under constant forces in VASP (20 atoms): 666 s on 16 vCPUs (Intel Xeon).", "r²SCAN+rVV10 levels on a fine mesh in VASP (20 atoms): 367 s on 16 vCPUs (Intel Xeon).", "PBEsol relaxation under constant forces in VASP (20 atoms): 300 s on 16 vCPUs (AMD EPYC).", "PBEsol levels on a fine mesh in VASP, 3 runs (20 atoms): 127 to 200 s each on 16 vCPUs (AMD EPYC, Intel Xeon).", "LDA relaxation in VASP, 2 runs (20 atoms): 108 to 349 s each on 16 vCPUs (AMD EPYC, Intel Xeon).", "LDA forces on displaced atoms in VASP, 2 runs (20 atoms): 438 to 454 s each on 16 vCPUs (AMD EPYC).", "LDA permittivity and Born charges by perturbation theory in VASP (20 atoms): 795 s on 16 vCPUs (AMD EPYC).", "LDA relaxation under constant forces in VASP (20 atoms): 129 s on 16 vCPUs (AMD EPYC).", "LDA levels on a fine mesh in VASP (20 atoms): 143 s on 16 vCPUs (AMD EPYC).", "HSE06 single point in VASP, 2 runs (20 atoms): 479 to 518 s each on 32 vCPUs (AMD EPYC).", "dielectric-dependent hybrid single point in VASP (20 atoms): 589 s on 32 vCPUs (AMD EPYC)."]}